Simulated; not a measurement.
{"formula": "Tl2ReCl5F", "space_group": "I4mm", "property": "altermagnetism and spin splitting", "method": {"name": "r²SCAN+rVV10", "program": "dft", "known_error": "Its classing of a given order agreed with a second analysis for all 137 antiferromagnets in our tests, so it is as sure as the calculated order and structure."}, "notes": ["In the calculated order, spins are opposed in half of the Re–Re pairs at 6.78 Å and in all at 6.86 Å. The real crystal's pattern can be another.", "The values leave out spin–orbit coupling.", "The remaining notes are on the crystal's structure and ground state.", "Without a U, the gap in r²SCAN+rVV10 of a compound with moments on an open d shell can be several times too narrow.", "With spin–orbit coupling a gap in r²SCAN+rVV10 is usually too narrow, so it needn't be nearer the real one than the gap without.", "The magnetic orders were compared without spin–orbit coupling, which is strong on Re, and can change which is lowest.", "r²SCAN+rVV10 can choose the wrong magnetic order, or give one to a crystal that really has none."], "structure": {"cell": {"a": 6.859, "c": 9.48}, "sites": [["Tl", "4b", 0, 0.5, 0], ["Re", "2a", 0, 0, 0.2486], ["Cl", "2a", 0, 0, 0.4957], ["Cl", "8c", 0.243, 0.243, 0.2472], ["F", "2a", 0, 0, 0.0429]], "relaxed_in": "r²SCAN+rVV10", "starting_structure": "a calculated one from the Alexandria database"}, "values": {"is_altermagnet": false, "largest_spin_moment_within_a_sphere_μB": 1.32}, "ground_state": {"method": "r²SCAN+rVV10", "program": "dft", "energy_above_hull_meV_per_atom": 20, "magnetic_order": "antiferromagnetic"}, "notes_on_the_results": {"notes": ["It isn't an altermagnet, since a translation takes one spin's atoms to the other's, which makes the two spins' bands the same at every k-point. None of the orders that were searched is one."]}}